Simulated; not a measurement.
{"material": "amorphous SiO₂/largely crystalline HfO₂ with an oxide layer of 75% Nb and 25% Dy", "family": "dipole layers between amorphous silica and largely crystalline hafnia", "design": {"dopant": "Dy", "codopant": "Nb", "share": 75}, "added_cations_1e14_per_cm2": {"Dy": 1.81, "Nb": 5.44}, "method": "Learned potentials made this structure. NEP89 quenched the two films, and PET-MAD relaxed them, and then, with every mass set to 25 u, melted the middle of the stack at 5000 K, held it at 3200 K for 4.5 ps, cooled it to 1400 K in 9 ps and then to 100 K, and relaxed it. r²SCAN in our DFT code at 500 eV (PAW, Γ point, dipole correction) then relaxed it for up to 12 steps, towards 0.12 eV/Å. Atoms tagged 0 stayed where the potentials put them, and those tagged 2 moved as one body. The undoped stacks' and crystalline oxides' values were calculated beforehand in our DFT code, with the same PAW files. A threshold shift is the vacuum step of a blank, which is the same stack with a layer of HfO₂, less this stack's. The learned potential is poor for open 4f shells, so it melted Y in place of Dy, and only the DFT relaxation tells the two apart. There Dy is trivalent, with its 4f electrons held in the core, so their levels are left out of the gap.", "check_against_measurements": "This method missed its check: for six elements, differences between mean shifts were 0.32 V off, where 0.25 was allowed and predicting no change gives 0.44. That supports a large change's direction, and not its size. The other quantities are unchecked. Measured with Dy alone, in other stacks: about −0.25 V from a 1 nm cap, of which an unknown share reached the interface (Van Elshocht et al., Journal of Vacuum Science and Technology B 27, 209, 2009). No measured shift was compared for Nb.", "limits": "There is no silicon channel, gate metal or fixed charge, and the layer was put at the interface by hand. The potentials have no explicit long-range electrostatics. PET-MAD's energies favour large dipoles more than r²SCAN's do, so it probably exaggerates differences between layers. The slab's free faces can set its gap. The melt's height is fixed by an assumed volume for each oxide, which the added thickness mostly repeats.", "note": "This is one small glass. Its step scatters from glass to glass by 0.6 to 1.2 V, depending on the layer, so only the mean of many is a prediction. A state's shares are as our DFT code divides it among the atoms, and another division would give other shares.", "caution": "Some of these results are doubtful; see the notes after them.", "zero_of_the_shifts": "The blank only adds HfO₂ to HfO₂, which should shift nothing, yet its vacuum step lies 0.26 ± 0.05 V from that of the stack with no layer, for an unknown cause. So the zero of these shifts is unsure by about that much, and those from the blank were mostly more negative than the measured ones. This layer's mean shift is negative from the blank and positive from the stack with no layer, so the calculation doesn't show which way it moves a threshold.", "threshold_shift_of_all_cells_V": {"mean": -0.151, "standard_error": 0.07, "cells": 128, "mean_from_the_stack_with_no_layer": 0.113}, "r2SCAN": {"vacuum_step_hafnia_less_silica_eV": -0.172, "slab_gap_eV": 2.807, "highest_filled_state_shares": {"O": 0.96, "Si": 0.0, "Hf": 0.04, "Nb": 0.0, "Dy": 0.0}, "lowest_empty_state_shares": {"O": 0.34, "Si": 0.01, "Hf": 0.04, "Nb": 0.6, "Dy": 0.01}, "threshold_shift_V": -1.223, "largest_force_left_eV_per_angstrom": 0.067, "dopants": {"Dy": {"effective_coordination_number": 5.81, "oxygen_bond_angstrom": 2.306, "share_of_its_oxygens_on_Si": 0.09, "share_of_its_oxygens_on_Hf": 0.64}, "Nb": {"effective_coordination_number": 4.73, "oxygen_bond_angstrom": 1.919, "share_of_its_oxygens_on_Si": 0.36, "share_of_its_oxygens_on_Hf": 0.46}}, "Si_O_Si_bridges": 41, "oxygens_on_one_Si": 14, "O_O_bonds": 0}, "structure_from_the_learned_potentials": {"cell_angstrom": [10.5, 10.5, 29.0], "elements": "O O Si O Si O O O O O Si Si O O O O O O O Si O O Si O O O O O Si O O O O Si O Si O Si O O Si O O O Si O O O Si O Si Si Si Si Si O O O O O O O O O Si Si Si Si O Si O Si O O O Hf O O O O O O O Hf Hf O O O O O Hf Hf O O O O O O Hf Hf O O Hf O Hf O O Hf Hf O Hf Hf O O Hf O Hf O O Hf O O O O O O Hf O Hf O O Hf O O O Hf O Hf Hf O O Hf Hf O Nb O O O O O O Dy Nb O Nb O O Nb O O O Nb O O O Nb Dy O O O", "tags": "11101100100001111100010011001010101110101001101101000000001100000111111121221212111222211121221111211111122112211222122221212222112211121122211211111111111111111111111111", "positions_angstrom": [[2.274, 3.431, 11.813], [10.188, 4.709, 9.269], [2.315, 0.429, 9.224], [2.556, 7.418, 8.489], [1.85, 1.881, 11.615], [8.597, 0.235, 12.221], [2.048, 0.667, 7.662], [3.734, 3.728, 5.728], [1.535, 9.566, 9.631], [0.396, 8.59, 7.444], [4.088, 7.032, 8.138], [5.14, 9.681, 6.609], [4.251, 5.845, 7.051], [1.848, 7.784, 13.587], [2.99, 0.84, 12.178], [5.102, 3.137, 11.904], [0.224, 7.309, 9.698], [0.723, 5.474, 11.529], [7.866, 5.01, 7.339], [4.957, 4.532, 6.412], [5.914, 10.472, 7.811], [8.168, 0.028, 9.148], [1.022, 4.642, 8.302], [4.654, 8.32, 7.348], [6.925, 1.987, 10.579], [6.382, 8.862, 9.975], [7.579, 8.41, 7.64], [7.849, 2.363, 8.078], [9.447, 1.604, 12.013], [9.134, 9.117, 5.567], [0.516, 1.482, 12.398], [1.551, 3.405, 7.39], [6.838, 4.309, 9.699], [1.189, 8.236, 8.792], [4.143, 8.769, 11.355], [10.189, 5.939, 10.366], [3.906, 8.805, 16.486], [7.139, 3.821, 8.158], [3.282, 5.904, 11.632], [9.204, 5.132, 5.196], [2.172, 4.877, 11.078], [6.347, 9.361, 5.534], [3.873, 10.435, 5.936], [2.215, 4.828, 9.433], [5.337, 7.844, 10.659], [7.524, 7.031, 5.453], [5.855, 6.881, 11.858], [1.686, 1.675, 10.019], [2.306, 0.413, 6.078], [3.853, 0.288, 9.8], [7.704, 5.474, 5.79], [7.001, 9.549, 8.634], [0.225, 5.644, 5.584], [2.143, 3.384, 5.848], [7.676, 8.526, 6.014], [5.615, 3.677, 7.629], [6.231, 4.824, 5.384], [2.024, 1.841, 5.345], [4.864, 6.809, 9.514], [9.419, 1.956, 10.409], [0.423, 7.21, 5.128], [0.58, 5.734, 7.177], [1.295, 9.807, 5.412], [1.266, 4.502, 5.019], [0.193, 8.676, 5.852], [0.713, 6.738, 17.235], [6.474, 3.485, 11.074], [8.107, 1.59, 9.524], [8.786, 6.222, 11.069], [8.477, 9.59, 13.349], [5.38, 0.436, 12.305], [4.161, 10.445, 11.385], [9.234, 6.689, 22.146], [1.174, 3.849, 17.599], [7.485, 9.442, 23.92], [5.737, 8.153, 23.54], [4.124, 0.345, 20.394], [2.239, 4.169, 21.956], [1.931, 6.432, 18.277], [3.988, 1.759, 23.979], [3.745, 4.006, 17.097], [3.53, 2.766, 14.484], [10.058, 9.423, 13.776], [9.241, 2.91, 23.544], [0.486, 0.325, 22.446], [5.742, 4.161, 21.96], [0.49, 1.759, 23.973], [6.223, 2.875, 18.345], [0.501, 0.514, 20.318], [7.487, 7.53, 20.526], [9.235, 8.154, 23.539], [9.303, 9.971, 19.761], [3.982, 9.443, 23.914], [7.486, 7.002, 23.967], [0.965, 8.363, 17.031], [3.862, 5.987, 20.081], [2.834, 2.818, 19.685], [7.705, 5.095, 20.047], [7.486, 5.57, 22.44], [5.523, 9.284, 15.341], [9.565, 0.333, 17.964], [1.55, 1.037, 17.672], [5.904, 6.696, 19.702], [3.957, 0.577, 17.935], [1.929, 7.47, 20.119], [3.984, 7.004, 23.966], [3.986, 4.199, 23.912], [2.733, 4.454, 18.712], [2.372, 0.96, 19.652], [0.482, 9.444, 23.911], [3.985, 5.572, 22.44], [8.049, 6.547, 16.317], [7.999, 4.377, 16.473], [7.49, 1.757, 23.981], [3.987, 0.325, 22.452], [0.488, 4.2, 23.908], [8.276, 9.828, 16.718], [5.74, 9.412, 21.962], [2.237, 6.692, 22.142], [5.741, 2.907, 23.547], [2.239, 1.439, 22.158], [4.807, 0.608, 14.984], [5.736, 6.686, 22.15], [6.434, 0.0, 17.267], [2.234, 9.415, 21.956], [9.239, 4.164, 21.957], [2.239, 2.911, 23.542], [5.74, 1.436, 22.165], [5.675, 10.259, 19.239], [3.394, 5.642, 14.428], [9.237, 1.44, 22.16], [7.488, 0.322, 22.453], [0.55, 5.916, 20.346], [2.401, 9.186, 19.008], [6.769, 5.986, 17.958], [2.235, 8.156, 23.536], [5.26, 8.391, 19.084], [10.376, 2.174, 17.241], [0.486, 5.574, 22.434], [7.491, 4.198, 23.915], [9.23, 9.415, 21.96], [9.176, 6.834, 19.782], [8.452, 3.031, 14.902], [0.487, 7.004, 23.962], [0.652, 8.457, 14.947], [0.081, 8.302, 20.007], [8.528, 8.592, 18.429], [6.822, 8.07, 16.279], [7.965, 5.921, 14.341], [8.002, 8.182, 12.749], [6.325, 2.692, 14.602], [4.946, 2.156, 16.657], [3.504, 6.949, 13.25], [7.441, 0.185, 20.187], [7.6, 4.044, 18.417], [7.151, 4.475, 12.179], [0.918, 6.284, 15.696], [2.534, 9.778, 17.189], [8.702, 1.433, 15.997], [7.518, 9.958, 14.62], [8.842, 2.7, 13.008], [7.585, 6.306, 12.524], [4.822, 8.077, 13.968], [10.477, 3.162, 15.41], [9.326, 8.121, 15.776], [4.924, 2.02, 13.516], [2.028, 4.181, 15.493], [9.141, 3.034, 18.568], [9.723, 6.281, 17.786], [1.636, 9.966, 15.396]]}, "structure_after_r2SCAN": {"cell_angstrom": [10.5, 10.5, 29.0], "elements": "O O Si O Si O O O O O Si Si O O O O O O O Si O O Si O O O O O Si O O O O Si O Si O Si O O Si O O O Si O O O Si O Si Si Si Si Si O O O O O O O O O Si Si Si Si O Si O Si O O O Hf O O O O O O O Hf Hf O O O O O Hf Hf O O O O O O Hf Hf O O Hf O Hf O O Hf Hf O Hf Hf O O Hf O Hf O O Hf O O O O O O Hf O Hf O O Hf O O O Hf O Hf Hf O O Hf Hf O Nb O O O O O O Dy Nb O Nb O O Nb O O O Nb O O O Nb Dy O O O", "tags": "11101100100001111100010011001010101110101001101101000000001100000111111121221212111222211121221111211111122112211222122221212222112211121122211211111111111111111111111111", "positions_angstrom": [[2.365, 3.429, 11.813], [10.206, 4.686, 9.276], [2.356, 0.405, 9.214], [2.556, 7.418, 8.489], [1.985, 1.873, 11.596], [8.773, 0.214, 12.144], [2.048, 0.667, 7.662], [3.734, 3.728, 5.728], [1.529, 9.572, 9.626], [0.396, 8.59, 7.444], [4.088, 7.032, 8.138], [5.14, 9.681, 6.609], [4.251, 5.845, 7.051], [2.228, 7.721, 13.518], [3.111, 0.813, 12.144], [5.179, 3.076, 11.864], [0.235, 7.296, 9.691], [0.805, 5.471, 11.518], [7.866, 5.01, 7.339], [4.957, 4.532, 6.412], [5.914, 10.472, 7.811], [8.183, 0.022, 9.122], [1.022, 4.642, 8.302], [4.654, 8.32, 7.348], [7.072, 2.0, 10.607], [6.417, 8.843, 9.97], [7.579, 8.41, 7.64], [7.849, 2.363, 8.078], [9.594, 1.588, 11.921], [9.134, 9.117, 5.567], [0.648, 1.441, 12.345], [1.551, 3.405, 7.39], [6.855, 4.308, 9.695], [1.189, 8.236, 8.792], [4.203, 8.721, 11.349], [10.248, 5.916, 10.371], [4.143, 8.704, 16.298], [7.139, 3.821, 8.158], [3.396, 5.859, 11.568], [9.204, 5.132, 5.196], [2.25, 4.87, 11.058], [6.347, 9.361, 5.534], [3.873, 10.435, 5.936], [2.234, 4.82, 9.411], [5.384, 7.803, 10.631], [7.524, 7.031, 5.453], [5.873, 6.798, 11.805], [1.821, 1.696, 10.0], [2.306, 0.413, 6.078], [3.897, 0.2, 9.754], [7.704, 5.474, 5.79], [7.001, 9.549, 8.634], [0.225, 5.644, 5.584], [2.143, 3.384, 5.848], [7.676, 8.526, 6.014], [5.615, 3.677, 7.629], [6.231, 4.824, 5.384], [2.024, 1.841, 5.345], [4.91, 6.791, 9.473], [9.553, 1.915, 10.309], [0.423, 7.21, 5.128], [0.58, 5.734, 7.177], [1.295, 9.807, 5.412], [1.266, 4.502, 5.019], [0.193, 8.676, 5.852], [1.055, 6.66, 17.077], [6.546, 3.479, 11.074], [8.187, 1.583, 9.499], [8.838, 6.146, 11.062], [8.698, 9.495, 13.195], [5.509, 0.372, 12.193], [4.243, 10.394, 11.339], [9.631, 6.359, 21.958], [1.466, 3.72, 17.506], [7.882, 9.112, 23.732], [6.134, 7.823, 23.352], [4.481, 0.11, 20.218], [2.636, 3.839, 21.768], [2.295, 6.344, 18.078], [4.385, 1.429, 23.791], [4.004, 3.963, 16.989], [3.756, 2.652, 14.48], [10.29, 9.194, 13.502], [9.638, 2.581, 23.356], [0.883, -0.005, 22.258], [6.139, 3.831, 21.772], [0.887, 1.429, 23.785], [6.506, 2.74, 18.203], [0.879, 0.23, 20.151], [7.959, 7.416, 20.328], [9.632, 7.824, 23.351], [9.656, 9.714, 19.571], [4.379, 9.114, 23.726], [7.883, 6.672, 23.779], [1.244, 8.28, 16.865], [4.205, 5.845, 19.921], [3.265, 2.633, 19.474], [8.038, 4.912, 19.969], [7.883, 5.24, 22.252], [5.824, 9.198, 15.27], [9.84, 0.271, 17.864], [1.852, 0.929, 17.548], [6.296, 6.64, 19.638], [4.256, 0.447, 17.781], [2.344, 7.307, 19.965], [4.38, 6.674, 23.778], [4.383, 3.869, 23.724], [3.008, 4.329, 18.638], [2.737, 0.788, 19.519], [0.879, 9.115, 23.723], [4.382, 5.242, 22.252], [8.366, 6.511, 16.263], [8.244, 4.318, 16.341], [7.887, 1.427, 23.793], [4.384, -0.005, 22.264], [0.885, 3.87, 23.72], [8.606, 9.763, 16.57], [6.137, 9.082, 21.774], [2.634, 6.362, 21.954], [6.138, 2.578, 23.359], [2.636, 1.11, 21.97], [5.055, 0.507, 14.875], [6.133, 6.356, 21.962], [6.74, -0.095, 17.089], [2.631, 9.085, 21.768], [9.636, 3.834, 21.769], [2.636, 2.581, 23.354], [6.136, 1.106, 21.977], [6.039, 10.149, 19.042], [3.752, 5.535, 14.349], [9.634, 1.11, 21.972], [7.885, -0.007, 22.265], [1.004, 5.636, 20.15], [2.736, 9.033, 18.828], [7.149, 5.894, 17.916], [2.632, 7.826, 23.348], [5.644, 8.279, 18.908], [10.678, 2.082, 17.124], [0.882, 5.244, 22.246], [7.888, 3.868, 23.727], [9.627, 9.085, 21.772], [9.607, 6.539, 19.673], [8.72, 2.956, 14.817], [0.884, 6.674, 23.774], [0.92, 8.377, 14.768], [0.456, 8.034, 19.807], [8.892, 8.459, 18.16], [7.1, 7.966, 16.178], [8.204, 5.94, 14.253], [8.046, 8.178, 12.55], [6.562, 2.593, 14.523], [5.148, 2.092, 16.563], [3.858, 6.849, 13.183], [7.803, -0.056, 20.027], [7.865, 3.933, 18.283], [7.193, 4.46, 12.197], [1.217, 6.2, 15.533], [2.793, 9.682, 17.027], [9.017, 1.34, 15.852], [7.816, 9.866, 14.513], [9.01, 2.722, 12.883], [7.66, 6.29, 12.514], [5.198, 7.965, 13.902], [10.73, 3.127, 15.313], [9.619, 8.04, 15.61], [5.133, 1.924, 13.474], [2.306, 4.123, 15.414], [9.435, 2.983, 18.409], [10.092, 6.155, 17.646], [1.811, 9.928, 15.249]]}, "notes_on_the_results": {"known_limit": "Where our DFT code holds a lanthanide's 4f shell in the core, it uses pslibrary's PAW files with an added f projector. That projector was set by agreement with VASP, so a repeat in VASP isn't wholly independent. "}, "run_times": ["melt and quench of 2 cells with the learned potential PET-MAD, 64 runs (170 atoms): 2,602 to 6,623 s each on 4 vCPUs (AMD EPYC, Intel Xeon).", "r²SCAN relaxation in our DFT code, 128 runs (170 atoms): 112 to 731 s each on 16 vCPUs (AMD EPYC, Intel Xeon).", "HSE06 single point in our DFT code, 4 runs (170 atoms): 587 to 910 s each on 16 vCPUs (AMD EPYC, Intel Xeon)."]}